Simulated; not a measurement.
{"formula": "C14H17NO6S", "space_group": "P-1", "property": "effective masses", "method": {"name": "r²SCAN+rVV10 without spin–orbit coupling or phonons, as the bare bands' conductivity masses, averaged over each edge's carriers at 300 K", "program": "The DFT code and BoltzTraP2 26.3.1"}, "notes": ["A carrier's mass is the harmonic mean over directions.", "The distance to the next band is the least at one k-point, among the states within 0.1 eV of the edge.", "A density-of-states mass gives the effective density of states at 300 K, and can lie under the conductivity mass where a band isn't parabolic.", "Values are capped at 50 mₑ. A heavier mass is only rough, and the interpolation's noise can make it far too light.", "Coordinates of k are in the reciprocal axes of the conventional cell.", "The remaining notes are on the crystal's structure and ground state.", "In a crystal of molecules, the gap in r²SCAN+rVV10 was typically 35 to 45% narrower than by G₀W₀ in our tests."], "caution": "Some of these results are doubtful; see the notes after them.", "values": {"electron_mass_mₑ": 4.6, "electron_masses_by_direction_mₑ": {"at 7° from [1−10]": 1.9, "at 8° from [110]": 8.1, "normal to the ab plane": "over 50"}, "electron_density_of_states_mass_mₑ": 4.5, "effective_density_of_conduction_states_at_300_K_per_cm3": 2.4e+20, "conduction_bottom_at": "zone-boundary point k = (0.5, 0.5, 0.5)", "distance_to_the_next_conduction_band_eV": 0.35, "hole_mass_mₑ": "over 50", "hole_masses_by_direction_mₑ": {"at 7° from the normal to the ac plane": 29, "at 27° from a": "over 50", "at 7° from [10−1]": "over 50"}, "hole_density_of_states_mass_mₑ": 15, "effective_density_of_valence_states_at_300_K_per_cm3": 1.5e+21, "valence_top_at": "zone-boundary point k = (0, 0, 0.5)", "distance_to_the_next_valence_band_eV": 0.02}, "structure": {"cell": {"a": 7.16, "b": 7.227, "c": 15.685, "alpha": 88.56, "beta": 87.65, "gamma": 64.02}, "sites": [["C", "2i", 0.0137, 0.0687, 0.349], ["C", "2i", 0.0853, 0.8826, 0.2913], ["C", "2i", 0.1291, 0.2684, 0.4453], ["C", "2i", 0.1773, 0.4421, 0.1438], ["C", "2i", 0.2014, 0.0949, 0.3807], ["C", "2i", 0.1938, 0.2796, 0.0866], ["C", "2i", 0.2493, 0.9528, 0.954], ["C", "2i", 0.2546, 0.2787, 0.0044], ["C", "2i", 0.2759, 0.8198, 0.8879], ["C", "2i", 0.2802, 0.1304, 0.9392], ["C", "2i", 0.3328, 0.8625, 0.8061], ["C", "2i", 0.3407, 0.168, 0.8571], ["C", "2i", 0.3658, 0.8946, 0.4169], ["C", "2i", 0.3657, 0.0361, 0.7904], ["H", "2i", 0.0083, 0.4109, 0.4204], ["H", "2i", 0.0472, 0.6803, 0.7355], ["H", "2i", 0.0746, 0.9548, 0.5968], ["H", "2i", 0.0666, 0.2277, 0.5038], ["H", "2i", 0.11, 0.609, 0.2869], ["H", "2i", 0.1581, 0.1607, 0.116], ["H", "2i", 0.2063, 0.9181, 0.0174], ["H", "2i", 0.2038, 0.6925, 0.1561], ["H", "2i", 0.2596, 0.2988, 0.4617], ["H", "2i", 0.2537, 0.6822, 0.8993], ["H", "2i", 0.2694, 0.1391, 0.3247], ["H", "2i", 0.29, 0.4044, 0.9831], ["H", "2i", 0.3066, 0.8432, 0.4735], ["H", "2i", 0.3687, 0.302, 0.8449], ["H", "2i", 0.4095, 0.0681, 0.7268], ["H", "2i", 0.4231, 0.7693, 0.3708], ["H", "2i", 0.4978, 0.9198, 0.4357], ["O", "2i", 0.0733, 0.7244, 0.3287], ["O", "2i", 0.1191, 0.443, 0.2196], ["O", "2i", 0.1459, 0.8854, 0.217], ["O", "2i", 0.2262, 0.5852, 0.1114], ["O", "2i", 0.4486, 0.4907, 0.7529], ["O", "2i", 0.4458, 0.7596, 0.6486], ["N", "2i", 0.1208, 0.7433, 0.6955], ["S", "2i", 0.354, 0.6985, 0.7203]], "relaxed_in": "r²SCAN+rVV10", "starting_structure": "a measured one from the Crystallography Open Database"}, "ground_state": {"method": "r²SCAN+rVV10", "program": "dft", "energy_above_hull_meV_per_atom": 190, "magnetic_order": "none"}, "notes_on_the_results": {"notes": ["Electrons, whose edge lies at the zone-boundary point k = (0.5, 0.5, 0.5): 1.91 mₑ at 7° from [1−10], 8.11 at 8° from [110] and 8600 normal to the ab plane, with a harmonic mean of 4.63. Their density-of-states mass, with all bands and valleys, is 4.53 mₑ. At the edge's own wavevector, the next band lies 0.55 eV higher. Among the states within 0.1 eV of the edge, that vertical distance falls to about 0.35 eV.", "Holes, whose edge lies at the zone-boundary point k = (0, 0, 0.5): 28.7 mₑ at 7° from the normal to the ac plane, 67 at 27° from a and 130 at 7° from [10−1], with a harmonic mean of 52. Their density-of-states mass, with all bands and valleys, is 15.2 mₑ. At the edge's own wavevector, the next band lies 0.15 eV lower. Among the states within 0.1 eV of the edge, that vertical distance falls to about 0.02 eV.", "HSE06 puts the valence top at zone-boundary point k = (0.5, 0, 0.5), so the holes' masses may differ from these."], "on_the_method": {"known_error": "We have no test on crystals of molecules or on bands as narrow as its electrons' and holes', whose masses depend strongly on the functional, and whose real carriers often hop as small polarons."}}, "run_times": {"this_property": ["r²SCAN+rVV10 single point with band energies, 5 runs (78 atoms, 18 k-points): from 11 s (bands at 1 k-point) to 1.7 min (bands at 320 k-points) on 16 vCPUs (Intel Xeon), summing to 4.6 min.", "BoltzTraP2, band interpolation and Boltzmann transport (78 atoms, 5 bands, 313 irreducible k-points): 4 s on 4 vCPUs (Intel Xeon).", "Together these used 73 vCPU-minutes."]}}